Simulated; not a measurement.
{"material": "amorphous SiO₂/largely crystalline HfO₂ with an oxide layer of 75% Ba and 25% Tb", "family": "dipole layers between amorphous silica and largely crystalline hafnia", "design": {"dopant": "Tb", "codopant": "Ba", "share": 75}, "added_cations_1e14_per_cm2": {"Ba": 5.44, "Tb": 1.81}, "method": "Learned potentials made this structure. NEP89 quenched the two films, and PET-MAD relaxed them, and then, with every mass set to 25 u, melted the middle of the stack at 5000 K, held it at 3200 K for 4.5 ps, cooled it to 1400 K in 9 ps and then to 100 K, and relaxed it. r²SCAN in our DFT code at 500 eV (PAW, Γ point, dipole correction) then relaxed it for up to 12 steps, towards 0.12 eV/Å. Atoms tagged 0 stayed where the potentials put them, and those tagged 2 moved as one body. The undoped stacks' and crystalline oxides' values were calculated beforehand in our DFT code, with the same PAW files. A threshold shift is the vacuum step of a blank, which is the same stack with a layer of HfO₂, less this stack's. The learned potential is poor for open 4f shells, so it melted Y in place of Tb, and only the DFT relaxation tells the two apart. There Tb is trivalent, with its 4f electrons held in the core, so their levels are left out of the gap.", "check_against_measurements": "This method missed its check: for six elements, differences between mean shifts were 0.32 V off, where 0.25 was allowed and predicting no change gives 0.44. That supports a large change's direction, and not its size. The other quantities are unchecked. No measured shift was compared for Ba. No measured shift was compared for Tb.", "limits": "There is no silicon channel, gate metal or fixed charge, and the layer was put at the interface by hand. The potentials have no explicit long-range electrostatics. PET-MAD's energies favour large dipoles more than r²SCAN's do, so it probably exaggerates differences between layers. The slab's free faces can set its gap. The melt's height is fixed by an assumed volume for each oxide, which the added thickness mostly repeats.", "note": "This is one small glass. Its step scatters from glass to glass by 0.6 to 1.2 V, depending on the layer, so only the mean of many is a prediction. A state's shares are as our DFT code divides it among the atoms, and another division would give other shares.", "caution": "Some of these results are doubtful; see the notes after them.", "zero_of_the_shifts": "The blank only adds HfO₂ to HfO₂, which should shift nothing, yet its vacuum step lies 0.26 ± 0.05 V from that of the stack with no layer, for an unknown cause. So the zero of these shifts is unsure by about that much, and those from the blank were mostly more negative than the measured ones.", "threshold_shift_of_all_cells_V": {"mean": -1.059, "standard_error": 0.084, "cells": 127, "mean_from_the_stack_with_no_layer": -0.798}, "r2SCAN": {"vacuum_step_hafnia_less_silica_eV": -1.197, "slab_gap_eV": 3.96, "highest_filled_state_shares": {"O": 0.93, "Si": 0.05, "Hf": 0.0, "Ba": 0.02, "Tb": 0.0}, "lowest_empty_state_shares": {"O": 0.39, "Si": 0.0, "Hf": 0.61, "Ba": 0.0, "Tb": 0.0}, "threshold_shift_V": -0.698, "largest_force_left_eV_per_angstrom": 0.117, "dopants": {"Ba": {"effective_coordination_number": 5.07, "oxygen_bond_angstrom": 2.665, "share_of_its_oxygens_on_Si": 0.74, "share_of_its_oxygens_on_Hf": 0.3}, "Tb": {"effective_coordination_number": 4.66, "oxygen_bond_angstrom": 2.239, "share_of_its_oxygens_on_Si": 0.44, "share_of_its_oxygens_on_Hf": 0.56}}, "Si_O_Si_bridges": 43, "oxygens_on_one_Si": 11, "O_O_bonds": 0}, "structure_from_the_learned_potentials": {"cell_angstrom": [10.5, 10.5, 30.0], "elements": "O O O O Si Si O Si Si Si Si O O Si O O O O Si O O O Si O O O Si Si O Si Si Si Si O O O O Si O O O Si O Si O O O O Si O O O O O O Si Si O Si O O O O O Si O O O O Si O O Hf O O O O O O O O O O O O O O Hf O Hf O Hf O O Hf O O O O O Hf Hf O Hf O O O O O Hf O Hf Hf Hf O Hf O Hf O Hf O O O O O O Hf Hf Hf O Hf O O O Hf Hf Hf O O O O Hf Hf O O O O O O O Ba O Tb O Ba O Ba Ba Ba Tb Ba", "tags": "11100110101111110100100100100100010101110111101110000011010011101010010111211112112221122211221212112121222222211222121212121112221211212112111211111111111111111", "positions_angstrom": [[1.5, 4.322, 11.41], [10.066, 8.179, 12.032], [1.511, 3.962, 14.11], [1.158, 9.436, 7.52], [10.282, 9.322, 8.326], [6.306, 5.513, 12.815], [8.687, 5.949, 17.064], [3.871, 9.848, 6.834], [0.328, 4.838, 13.496], [7.702, 5.45, 6.785], [3.38, 0.37, 9.667], [4.1, 7.288, 10.949], [1.018, 6.682, 10.452], [7.587, 7.752, 14.374], [4.644, 8.717, 13.146], [0.946, 6.328, 13.14], [6.388, 6.367, 6.586], [0.296, 0.004, 12.649], [8.786, 3.986, 9.178], [4.925, 8.612, 6.664], [10.23, 4.599, 9.43], [4.45, 1.598, 9.155], [5.206, 7.167, 7.347], [9.645, 4.326, 12.504], [5.641, 7.363, 8.912], [8.546, 9.056, 5.746], [3.768, 8.652, 11.751], [4.771, 2.083, 7.642], [7.656, 3.997, 6.051], [1.125, 5.09, 10.094], [1.164, 9.407, 5.908], [3.706, 4.853, 8.242], [9.131, 0.048, 6.149], [4.739, 4.996, 9.519], [3.899, 6.18, 7.307], [8.135, 3.394, 10.549], [9.299, 10.493, 7.779], [8.364, 3.401, 12.222], [7.283, 9.199, 13.613], [4.974, 5.44, 13.668], [9.624, 7.906, 7.865], [10.009, 9.69, 11.404], [2.213, 8.402, 12.134], [9.701, 6.401, 15.888], [4.178, 9.984, 10.887], [0.422, 7.996, 5.5], [2.172, 1.109, 10.287], [6.319, 6.083, 11.28], [5.224, 6.426, 10.166], [3.931, 3.467, 7.41], [6.352, 2.299, 7.51], [4.395, 0.877, 6.599], [0.125, 0.099, 5.442], [2.744, 9.601, 5.649], [7.559, 7.777, 18.967], [1.314, 10.476, 13.959], [9.46, 7.758, 6.23], [8.544, 10.143, 11.111], [7.792, 2.586, 6.856], [8.871, 6.288, 6.01], [6.943, 4.026, 12.753], [8.342, 1.944, 12.82], [7.484, 6.402, 13.541], [8.246, 1.367, 5.867], [5.729, 9.229, 14.261], [8.867, 2.793, 8.068], [0.833, 0.986, 15.185], [2.251, 5.004, 8.941], [7.91, 5.144, 8.391], [0.941, 7.371, 11.896], [3.472, 9.816, 8.422], [0.174, 9.506, 9.889], [3.44, 2.472, 18.918], [5.129, 6.037, 20.505], [1.383, 9.506, 24.555], [2.438, 9.476, 20.93], [7.661, 6.013, 20.914], [10.047, 4.326, 18.91], [9.843, 5.158, 14.846], [6.626, 6.008, 24.558], [7.796, 0.728, 19.042], [4.032, 5.756, 17.188], [1.698, 7.756, 22.738], [9.441, 9.511, 24.505], [9.438, 6.015, 24.512], [2.791, 0.557, 13.596], [4.809, 0.931, 19.248], [5.478, 0.758, 24.126], [4.228, 4.266, 22.545], [8.07, 6.012, 23.036], [4.785, 7.879, 18.946], [6.205, 7.777, 20.472], [4.228, 0.758, 22.54], [6.954, 4.26, 22.742], [8.917, 6.043, 19.163], [6.953, 0.76, 22.742], [10.141, 7.685, 18.872], [4.184, 6.018, 24.503], [7.454, 4.376, 18.947], [2.374, 6.004, 20.884], [5.482, 4.26, 24.129], [6.428, 0.629, 20.525], [6.952, 7.76, 22.744], [6.278, 4.39, 20.606], [1.701, 0.758, 22.738], [9.48, 0.76, 22.552], [9.44, 2.51, 24.506], [6.627, 9.51, 24.558], [1.699, 4.262, 22.732], [2.816, 9.508, 23.022], [4.185, 9.511, 24.495], [1.076, 0.779, 20.65], [3.673, 9.57, 19.229], [0.236, 0.758, 24.133], [9.479, 4.262, 22.553], [5.478, 7.759, 24.13], [4.89, 3.755, 19.347], [0.236, 4.259, 24.133], [10.4, 6.005, 20.68], [0.233, 7.757, 24.136], [2.233, 7.766, 18.931], [1.382, 6.005, 24.556], [10.437, 9.637, 20.364], [1.383, 2.512, 24.549], [3.405, 2.393, 16.955], [7.699, 9.496, 20.936], [8.685, 2.693, 18.939], [2.819, 6.01, 23.024], [8.068, 9.51, 23.034], [4.185, 2.511, 24.494], [0.977, 4.259, 20.435], [6.627, 2.51, 24.553], [10.326, 2.267, 20.187], [3.19, 9.577, 17.231], [8.07, 2.51, 23.032], [0.981, 7.72, 20.514], [2.817, 2.511, 23.02], [7.271, 2.533, 20.896], [2.377, 2.539, 20.917], [9.481, 7.757, 22.552], [2.24, 4.27, 18.896], [3.617, 6.131, 19.045], [8.872, 9.373, 19.064], [4.228, 7.758, 22.542], [6.135, 7.912, 15.222], [9.686, 9.901, 17.375], [2.127, 0.744, 18.994], [8.967, 7.739, 15.19], [0.692, 6.768, 16.357], [5.41, 0.092, 14.981], [6.734, 0.924, 10.97], [1.572, 9.102, 14.843], [1.039, 8.82, 17.036], [5.221, 9.511, 20.727], [6.228, 4.824, 16.517], [8.852, 2.539, 17.056], [0.861, 3.441, 16.532], [3.014, 2.71, 12.176], [3.068, 6.691, 14.873], [3.391, 0.605, 15.75], [8.708, 0.772, 15.161]]}, "structure_after_r2SCAN": {"cell_angstrom": [10.5, 10.5, 30.0], "elements": "O O O O Si Si O Si Si Si Si O O Si O O O O Si O O O Si O O O Si Si O Si Si Si Si O O O O Si O O O Si O Si O O O O Si O O O O O O Si Si O Si O O O O O Si O O O O Si O O Hf O O O O O O O O O O O O O O Hf O Hf O Hf O O Hf O O O O O Hf Hf O Hf O O O O O Hf O Hf Hf Hf O Hf O Hf O Hf O O O O O O Hf Hf Hf O Hf O O O Hf Hf Hf O O O O Hf Hf O O O O O O O Ba O Tb O Ba O Ba Ba Ba Tb Ba", "tags": "11100110101111110100100100100100010101110111101110000011010011101010010111211112112221122211221212112121222222211222121212121112221211212112111211111111111111111", "positions_angstrom": [[1.35, 4.455, 11.444], [9.958, 8.168, 11.947], [1.52, 3.894, 13.881], [1.158, 9.436, 7.52], [10.282, 9.322, 8.326], [6.184, 5.429, 12.744], [8.581, 5.91, 16.687], [3.871, 9.848, 6.834], [0.447, 4.804, 13.099], [7.702, 5.45, 6.785], [3.357, 0.388, 9.647], [4.05, 7.281, 10.909], [0.942, 6.751, 10.312], [7.461, 7.731, 14.267], [4.457, 8.68, 13.112], [0.994, 6.379, 12.962], [6.388, 6.367, 6.586], [0.081, 0.044, 12.526], [8.786, 3.986, 9.178], [4.925, 8.612, 6.664], [10.239, 4.567, 9.387], [4.45, 1.598, 9.155], [5.206, 7.167, 7.347], [9.568, 4.33, 12.321], [5.641, 7.363, 8.912], [8.546, 9.056, 5.746], [3.684, 8.669, 11.658], [4.771, 2.083, 7.642], [7.656, 3.997, 6.051], [1.08, 5.163, 10.034], [1.164, 9.407, 5.908], [3.706, 4.853, 8.242], [9.131, 0.048, 6.149], [4.73, 4.993, 9.524], [3.899, 6.18, 7.307], [8.038, 3.398, 10.478], [9.299, 10.493, 7.779], [8.302, 3.387, 12.134], [7.135, 9.076, 13.34], [4.776, 5.288, 13.448], [9.624, 7.906, 7.865], [9.854, 9.676, 11.311], [2.104, 8.53, 11.892], [9.666, 6.392, 15.57], [4.165, 10.008, 10.855], [0.422, 7.996, 5.5], [2.153, 1.163, 10.23], [6.315, 6.107, 11.264], [5.207, 6.436, 10.156], [3.931, 3.467, 7.41], [6.352, 2.299, 7.51], [4.395, 0.877, 6.599], [0.125, 0.099, 5.442], [2.744, 9.601, 5.649], [7.296, 7.763, 18.577], [1.164, 10.504, 13.766], [9.46, 7.758, 6.23], [8.388, 10.032, 10.921], [7.792, 2.586, 6.856], [8.871, 6.288, 6.01], [6.865, 3.962, 12.693], [8.303, 1.91, 12.672], [7.252, 6.27, 13.664], [8.246, 1.367, 5.867], [5.641, 9.245, 14.082], [8.867, 2.793, 8.068], [0.67, 0.874, 15.085], [2.251, 5.004, 8.941], [7.91, 5.144, 8.391], [0.876, 7.452, 11.764], [3.472, 9.816, 8.422], [0.159, 9.529, 9.876], [3.152, 2.467, 18.58], [4.859, 6.034, 20.17], [1.033, 9.502, 24.184], [2.145, 9.478, 20.566], [7.385, 6.027, 20.548], [9.743, 4.288, 18.583], [9.929, 5.18, 14.537], [6.276, 6.004, 24.187], [7.476, 0.712, 18.67], [3.943, 5.668, 16.923], [1.348, 7.751, 22.367], [9.091, 9.507, 24.134], [9.087, 6.011, 24.141], [2.596, 0.68, 13.376], [4.519, 0.925, 18.9], [5.128, 0.754, 23.755], [3.878, 4.261, 22.174], [7.72, 6.007, 22.665], [4.531, 7.865, 18.603], [5.949, 7.768, 20.09], [3.878, 0.754, 22.169], [6.604, 4.256, 22.371], [8.663, 6.047, 18.783], [6.602, 0.755, 22.371], [9.869, 7.704, 18.522], [3.834, 6.014, 24.132], [7.157, 4.397, 18.579], [2.08, 5.983, 20.511], [5.132, 4.255, 23.758], [6.131, 0.626, 20.156], [6.602, 7.756, 22.373], [6.008, 4.396, 20.251], [1.351, 0.754, 22.367], [9.13, 0.755, 22.181], [9.09, 2.505, 24.136], [6.277, 9.506, 24.187], [1.348, 4.258, 22.361], [2.466, 9.503, 22.651], [3.835, 9.506, 24.124], [0.792, 0.76, 20.256], [3.422, 9.548, 18.89], [-0.115, 0.753, 23.762], [9.129, 4.258, 22.182], [5.128, 7.755, 23.759], [4.581, 3.705, 19.105], [-0.114, 4.254, 23.762], [10.12, 6.006, 20.304], [-0.117, 7.752, 23.765], [1.992, 7.785, 18.565], [1.032, 6.0, 24.185], [10.143, 9.624, 20.04], [1.033, 2.507, 24.178], [3.219, 2.447, 16.625], [7.399, 9.487, 20.564], [8.359, 2.682, 18.584], [2.468, 6.005, 22.654], [7.718, 9.506, 22.663], [3.835, 2.506, 24.123], [0.693, 4.259, 20.06], [6.276, 2.505, 24.182], [10.017, 2.189, 19.759], [3.06, 9.564, 16.872], [7.72, 2.505, 22.661], [0.713, 7.722, 20.121], [2.467, 2.507, 22.649], [7.001, 2.528, 20.518], [2.052, 2.524, 20.542], [9.13, 7.752, 22.181], [1.947, 4.257, 18.52], [3.379, 6.108, 18.707], [8.593, 9.367, 18.73], [3.877, 7.754, 22.171], [6.065, 8.041, 15.165], [9.414, 9.977, 17.081], [1.842, 0.702, 18.586], [8.918, 7.77, 14.925], [0.594, 6.855, 16.137], [5.389, 0.194, 14.656], [6.676, 0.96, 10.831], [1.469, 9.078, 14.51], [0.83, 8.978, 16.674], [4.939, 9.498, 20.382], [6.156, 4.653, 16.132], [8.407, 2.6, 16.685], [0.598, 3.376, 16.2], [3.066, 2.804, 12.063], [2.976, 6.715, 14.764], [3.336, 0.647, 15.48], [8.494, 0.698, 14.945]]}, "notes_on_the_results": {"known_limit": "Where our DFT code holds a lanthanide's 4f shell in the core, it uses pslibrary's PAW files with an added f projector. That projector was set by agreement with VASP, so a repeat in VASP isn't wholly independent. "}, "run_times": ["melt and quench of 2 cells with the learned potential PET-MAD, 64 runs (161 atoms): 2,252 to 5,806 s each on 4 vCPUs (AMD EPYC, Intel Xeon).", "r²SCAN relaxation in our DFT code, 127 runs (161 atoms): 147 to 1,047 s each on 16 vCPUs (AMD EPYC, Intel Xeon).", "HSE06 single point in our DFT code, 4 runs (161 atoms): 501 to 868 s each on 16 vCPUs (AMD EPYC, Intel Xeon)."]}